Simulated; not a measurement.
{"property": "capture of carriers at a defect's level", "host": "4H-SiC", "formula": "SiC", "space_group": "P6_3mc", "defect": "Si on a site of C next to an interstitial C", "symbol": "Si_C–C_i", "level": "(+1/0)", "lies_on": "the quasi-cubic site of C", "series": ["Capture at the levels of Si_C–C_i in 4H-SiC", "Capture at the (+1/0) level of Si_C in 4H-SiC, alone and with a neighbouring defect", "Capture at the (+1/0) level of C_i in 4H-SiC, alone and with a neighbouring defect"], "method": "Every value is calculated by DFT, and not measured, in our plane-wave PAW DFT code. Each is under its method's name: the screened hybrid HSE06; DD-r²SCAN, which is r²SCAN with a share of 1/ε∞ = 0.151 of unscreened exact exchange; the middle-range hybrid HISS; or plain r²SCAN, whose gap is too narrow. The cell has 160 sites, on r²SCAN's lattice, with a shifted 2×2×2 k-mesh and smooth cutoffs centred on 390 eV (HSE06, DD-r²SCAN, HISS and r²SCAN). Each charge's start came from a search of many sites, shapes and spins in r²SCAN and HSE06, on an earlier build. HSE06 relaxed those starts. To find two states that a downhill path joins, one charge's structure is then given the other charge and relaxed. Each method relaxed both states at those spins, and followed each along the line through the minima, with closed shells kept unpolarised. Lower electronic states were searched for at both minima's structures, and not at the other points. The points take a looser SCF tolerance than the default, which moved a test's energy by under 0.2 meV. Where the carrier leaves its orbital on the defect, the difference of the two curves is extended as a straight line. Levels have Kumagai and Oba's correction (Phys. Rev. B 89, 195205), and count from that method's own band edges. The ions beyond the cell are added, as a second vibration that a point charge displaces, to the relaxation energies, Huang–Rhys factors, light, barriers and cross-sections. Cross-sections follow Alkauskas, Yan and Van de Walle (Phys. Rev. B 90, 075202), on each method's anharmonic curves. All take HSE06's electron–phonon coupling with the bands within 26 meV of the edge, uncorrected for the cell's charge, and a point charge's Sommerfeld factor at HSE06's harmonic mean mass. That analysis is by our own code. There is no spin–orbit coupling, dispersion term, vibrational entropy or narrowing of the gap by vibrations.", "lab_check": {"result": "This kind missed most of the marks that were set before it was compared with measurements. Only its levels passed. The figures are HSE06's, mostly for Si, Ge and GaN, and no gate oxide or silicon nitride was checked.", "levels": "Passed in HSE06 and DD-r²SCAN, and missed in the other two. 55 of 57 were found, and missed by 0.13 eV on average (10% of the gap), and by up to 0.67. DD-r²SCAN's missed by 0.13, HISS's by 0.18 and r²SCAN's by 0.28. Differences within a host missed by 0.14 eV, which is 90% of their mean size, though those over 0.2 eV had the right sign in 93% of pairs. The only three in oxides (Ga₂O₃ and ZnO) were all about 0.4 eV too shallow (34 to 71% of their depth). HSE06's gaps of GaN and AlN are 8% too narrow, and the other hybrids' 5 to 16% too wide. Oxides' gaps may be further off.", "relaxation_energies": "Missed. 20 were too large by 0.17 eV on average (53% of the measured mean), as an offset and not a factor, and the other hybrids' were larger still. In GaN about 0.07 eV of that comes from how the measured ones are defined. Changes within a host were good to 28%, and those over 0.1 eV had the right sign in 96% of pairs. Ten phonon energies were 37% too low, largely as they leave out the ions beyond the cell.", "light": "Missed. All 16 energies were too low, by 0.45 eV on average (17%; DD-r²SCAN's missed by 12% and HISS's by 11%) and by up to 1.3 in ZnO, though changes over 0.2 eV within a host all had the right sign. Ten widths in GaN were within 11% on average, but their order was unreliable.", "cross_sections": "Missed badly. 30 of 44 got a value. The 16 that release under three times their relaxation energy were off by a median factor of 10, and by up to 10⁵. The other 14 were off by a median factor of about 6,000, and by up to 10¹⁰ or more, nearly all too low, as were all 7 at attractive centres.", "barriers": "Missed. The cross-sections' own had a value for only 11, which missed by 0.02 eV on average, or as much as their size. Of the 16 classical barriers on the curves, 8 were under 0.1 eV, and the rest were 0.12 to 2.3 eV. So a high barrier or a small cross-section here doesn't show that the real capture is slow."}, "known_error": "A random sample, of 69 levels of 25 defects, was repeated in HSE06 in a cell about twice as large, at one k-point. In gaps over 2 eV the levels moved by 0.3% of the gap on average, the relaxation energies by 1.5% of their mean and the barriers by 5% of theirs. In narrower gaps those were 1.3%, 7% and 27%, the last mostly in a few cases. Cross-sections typically moved under twofold, but at worst by over 10⁵ (in Ge). By the later, fuller set of those repeats, about one in nine distances between the minima, and one in seven Huang–Rhys factors, moved by 10% or more. Searching 26 crossings in all coordinates changed their barriers by about 20% of their mean, and lowered 5 by over 0.1 eV. In a small cell, VASP's HSE06 repeated 172 sums of the two relaxation energies to 0.3% of their mean in the wider gaps, and to 0.5% in the narrower. In one more it ended in another electronic state, and was 55% higher. A barrier that rests on an extended curve is rough. Searching 61 defects again, with three times the random moves, found a lower state at 7 of their 183 stable charges (4%).", "definitions": "Q is the mass-weighted distance along the straight line from the higher charge's minimum (x = 0) to the lower's (x = 1). A charge's relaxation energy is its energy at the other's structure above its own minimum. Its phonon energy is from the cell's curvature along Q about that minimum, and its Huang–Rhys factor counts the phonons in its relaxation. A barrier on the curves is the least classical energy at which the two states meet, with the carrier at its band's edge. Tunnelling or a crossing off the line can make a real activation energy far lower, and a repulsive centre's field adds to it. Marcus's is (released − λ)²/4λ, for the mean relaxation energy λ, where the two are within twofold. A capture is inverted if it releases more than the final charge's relaxation energy. Light's energies are vertical ones, between the level and that band's edge. They're given where they lie in the gap and both charges keep the carrier on the defect, and don't show that it glows. A width is at half height, for a Gaussian. It takes one vibration along the line for all those in the cell, and so is narrower than they would give wherever soft and stiff ones both take part. A cross-section is for direct capture by many phonons alone, into one final structure, and is the coefficient over √(3kT/m), with the density-of-states mass. It leaves out capture through excited or hydrogen-like states, other vibrations, Auger capture and light, so a real one can be far larger. The carrier is taken to be in its band, though many oxides trap holes by themselves. A host's atom between the sites, with an empty site beside it, has sometimes just swung aside by about 1 Å, with its bonds whole. A small v is a vacancy.", "notes_with_values_in_HSE06_unless_they_name_another_method": ["Some of these results are doubtful; see the notes after them."], "band_gap_eV": {"HSE06": 3.14, "DD-r²SCAN": 3.5, "HISS": 3.68, "r²SCAN": 2.61}, "level_above_valence_band_eV": {"HSE06": 1.83, "DD-r²SCAN": 2.03, "HISS": 2.15, "r²SCAN": 1.5}, "distance_between_the_minima_u½Å": {"HSE06": 0.78, "DD-r²SCAN": 0.79, "HISS": 0.81, "r²SCAN": 0.76}, "longest_move_of_an_atom_Å": {"HSE06": 0.08, "DD-r²SCAN": 0.08, "HISS": 0.08, "r²SCAN": 0.07}, "part_of_each_relaxation_energy_from_ions_beyond_the_cell_eV": 0.09, "states": [{"charge": 1, "net_spin_μB": 1, "structure_in_HSE06": "One Si lies on a 4-fold site of C, with 1 C at 1.91 Å and 4 Si at 2.18 to 2.33 Å. One C lies between the sites, with 1 C at 1.43 Å and 3 Si at 1.80 to 1.91 Å. Those two atoms are 1.91 Å apart. Of the host's other atoms, these have drawn apart: Si–C from 1.88 to 2.74 Å.", "relaxation_energy_eV": {"HSE06": 0.35, "DD-r²SCAN": 0.37, "HISS": 0.4, "r²SCAN": 0.33}, "phonon_energy_meV": {"HSE06": 59, "DD-r²SCAN": 60, "HISS": 62, "r²SCAN": 58}, "Huang_Rhys_factor": {"HSE06": 5.2, "DD-r²SCAN": 5.4, "HISS": 5.7, "r²SCAN": 4.9}}, {"charge": 0, "net_spin_μB": 0, "structure_in_HSE06": "One Si lies on a 4-fold site of C, with 1 C at 1.85 Å and 4 Si at 2.16 to 2.32 Å. One C lies between the sites, with 1 C at 1.48 Å and 3 Si at 1.77 to 1.85 Å. Those two atoms are 1.85 Å apart. Of the host's other atoms, these have drawn apart: Si–C from 1.88 to 2.69 Å.", "relaxation_energy_eV": {"HSE06": 0.35, "DD-r²SCAN": 0.36, "HISS": 0.39, "r²SCAN": 0.32}, "phonon_energy_meV": {"HSE06": 61, "DD-r²SCAN": 62, "HISS": 65, "r²SCAN": 60}, "Huang_Rhys_factor": {"HSE06": 5.0, "DD-r²SCAN": 5.1, "HISS": 5.5, "r²SCAN": 4.6}}], "electron_capture": {"reaction": "Si_C–C_i(+1) + e⁻ → Si_C–C_i(0)", "centre": "attractive", "energy_released_eV": {"HSE06": 1.32, "DD-r²SCAN": 1.48, "HISS": 1.53, "r²SCAN": 1.1}, "Marcus's_barrier_eV": {"HSE06": 0.67, "DD-r²SCAN": 0.85, "HISS": 0.82, "r²SCAN": 0.46}, "emitted_light_eV": {"HSE06": 0.97, "DD-r²SCAN": 1.11, "HISS": 1.14, "r²SCAN": 0.78}, "its_width_at_0_K_eV": {"HSE06": 0.38, "DD-r²SCAN": 0.38, "HISS": 0.4, "r²SCAN": 0.36}, "absorbed_light_that_frees_the_carrier_eV": {"HSE06": 1.67, "DD-r²SCAN": 1.84, "HISS": 1.93, "r²SCAN": 1.43}, "doubts_on_the_cross_section": "In HSE06 the capture releases over three times its relaxation energy, where one vibration gives far too little, and other routes usually take over. An attractive centre often captures much faster through its hydrogen-like states.", "direct_multiphonon_cross_section_at_300_K_cm²": {"HSE06": 3.2e-19, "DD-r²SCAN": 3.7e-20, "HISS": 4.5e-20, "r²SCAN": 3.8e-18}, "its_range_among_the_hybrids_in_decades": 0.9, "in_HSE06": {"coupling_eV_per_u½Å": 0.015, "coupling_taken_at": "Si_C–C_i(0)", "Sommerfeld_factor_at_300_K": 9.5, "coefficient_at_300_K_cm³_per_s": 6.4e-12, "cross_section_cm²": {"150 K": 3.9e-19, "450 K": 4.8e-19}, "its_activation_energy_near_300_K_eV": 0.01}}, "hole_capture": {"reaction": "Si_C–C_i(0) + h⁺ → Si_C–C_i(+1)", "centre": "neutral", "energy_released_eV": {"HSE06": 1.83, "DD-r²SCAN": 2.03, "HISS": 2.15, "r²SCAN": 1.5}, "Marcus's_barrier_eV": {"HSE06": 1.56, "DD-r²SCAN": 1.9, "HISS": 1.93, "r²SCAN": 1.06}, "emitted_light_eV": {"HSE06": 1.47, "DD-r²SCAN": 1.66, "HISS": 1.75, "r²SCAN": 1.17}, "its_width_at_0_K_eV": {"HSE06": 0.38, "DD-r²SCAN": 0.39, "HISS": 0.41, "r²SCAN": 0.37}, "absorbed_light_that_frees_the_carrier_eV": {"HSE06": 2.17, "DD-r²SCAN": 2.39, "HISS": 2.54, "r²SCAN": 1.83}, "doubts_on_the_cross_section": "In HSE06 the capture releases over three times its relaxation energy, where one vibration gives far too little, and other routes usually take over.", "direct_multiphonon_cross_section_at_300_K_cm²": {"HSE06": 7.8e-23, "DD-r²SCAN": 3.1e-24, "HISS": 1.6e-24, "r²SCAN": 1.2e-20}, "its_range_among_the_hybrids_in_decades": 1.7, "in_HSE06": {"coupling_eV_per_u½Å": 0.03, "coupling_taken_at": "Si_C–C_i(+1)", "Sommerfeld_factor_at_300_K": 1.0, "coefficient_at_300_K_cm³_per_s": 7.1e-16, "cross_section_cm²": {"150 K": 5.5e-23, "450 K": 2e-22}, "its_activation_energy_near_300_K_eV": 0.04}}, "agreement_between_methods": {"the_level_lies": {"in the gap's upper half": "HSE06, DD-r²SCAN, HISS and r²SCAN"}, "the_lower_barrier_on_the_curves_is": {"the electron's": "HSE06, DD-r²SCAN, HISS and r²SCAN"}, "the_electron's_capture_is": {"inverted": "HSE06, DD-r²SCAN, HISS and r²SCAN"}, "the_hole's_capture_is": {"inverted": "HSE06, DD-r²SCAN, HISS and r²SCAN"}, "range_of_λ_among_the_hybrids_as_percent_of_its_mean": 13}, "atoms_in_HSE06": {"orbital_that_takes_the_carrier": "By Löwdin's projections at x = 0.5 and one k-point, which can make like atoms differ, it has 54% on C1 (mostly p), and 4% on the half of the atoms that is furthest from the defect.", "bonds_and_near_distances_that_change_most_Å_from_+1_to_0": ["Si3–C1 1.912 → 1.819", "Si1–C1 1.906 → 1.845", "C2–C1 1.431 → 1.479", "Si2–C1 1.802 → 1.768", "Si2–C3 1.886 → 1.916", "Si7–C2 1.855 → 1.825"], "columns": "atom | place at x = 0, in Å from the defect's middle | move to x = 1, in Å | moments at x = 0 and 1, in μB", "nearest_atoms": ["Si1 | 0.39 0.22 -0.84 | 0.02 0.01 0.03 | 0.06 0.00", "C1 | -0.39 -0.22 0.84 | 0.00 0.00 -0.05 | 0.42 0.00", "C2 | -1.54 -0.89 1.36 | -0.01 -0.01 0.04 | 0.09 0.00", "Si2 | 0.75 0.43 2.07 | -0.04 -0.02 -0.06 | 0.03 0.00", "Si3 | -1.61 -0.93 -0.45 | 0.03 0.02 0.04 | 0.03 0.00", "Si4 | 0.47 2.33 -0.31 | 0.01 0.00 -0.02 | 0.04 0.00", "Si5 | 2.26 -0.75 -0.31 | 0.01 0.01 -0.02 | 0.04 0.00", "Si6 | 0.37 0.22 -3.11 | 0.00 0.00 0.04 | 0.01 0.00", "Si7 | -1.18 -2.54 2.13 | -0.01 0.01 -0.01 | 0.04 0.00", "C3 | 0.45 0.26 3.93 | -0.01 0.00 -0.02 | 0.00 0.00"]}, "curves_in_HSE06": {"columns": "x | Q in u½Å | the cell's energy in eV above its own minimum, of Si_C–C_i(+1) | of Si_C–C_i(0). Brackets mark a point that the curve leaves out, as one charge's electrons are changing their state there or before it, and a dash one that wasn't obtained.", "points": ["-3.38 | -2.64 | 2.581 | (4.047)", "-2.43 | -1.90 | 1.387 | 2.659", "-1.56 | -1.22 | 0.589 | 1.559", "-0.74 | -0.58 | 0.135 | 0.750", "0.00 | 0.00 | 0.000 | 0.259", "0.25 | 0.19 | 0.016 | 0.148", "0.50 | 0.39 | 0.065 | 0.067", "0.75 | 0.58 | 0.146 | 0.017", "1.00 | 0.78 | 0.263 | 0.000", "1.72 | 1.34 | 0.799 | 0.149", "2.44 | 1.90 | 1.643 | 0.617", "3.13 | 2.44 | 2.786 | 1.419", "3.83 | 2.99 | 4.284 | 2.622"]}, "host_crystal": {"primitive_cell_Å": ["3.0779 0.0000 0.0000", "-1.5390 2.6655 0.0000", "0.0000 0.0000 10.0772"], "supercell_matrix": [[0, 4, 0], [2, -1, -1], [-5, -2, 0]], "nearest_image_Å": 12.3, "means_over_directions_in_r²SCAN": {"optical_permittivity": 6.64, "static_permittivity": 10.0, "mean_longitudinal_optical_phonon_meV": 121}, "masses_of_one_band_and_valley_in_HSE06": {"electron": {"density_of_states": 0.35, "harmonic_mean": 0.34}, "hole": {"density_of_states": 1.6, "harmonic_mean": 0.68}}}, "notes_on_the_results": {"notes_with_values_in_HSE06_unless_they_name_another_method": ["Si_C–C_i(+1) is never the lowest charge if another defect of the same atoms counts at +2 (a negative U), by at least 0.42 eV: +2 and 0 are equal at 2.24 eV from the valence band's edge."]}, "run_times": ["HSE06 relaxation and search for lower electronic states in our DFT code, 3 runs (161 atoms): 19 to 21 s each on one H100.", "HSE06 in our DFT code: both charges' relaxations, the points of both curves, and the searches for lower electronic states (161 atoms): 149 s on one H100.", "HSE06 relaxation of the perfect supercell, and band edges in the primitive cell, in our DFT code (160 atoms): 12 s on one H200.", "HSE06 electron–phonon couplings with the band edges in our DFT code (161 atoms): 111 s on one H100.", "DD-r²SCAN in our DFT code: both charges' relaxations, the points of both curves, and the searches for lower electronic states (161 atoms): 185 s on one H100.", "DD-r²SCAN relaxation of the perfect supercell, and band edges in the primitive cell, in our DFT code (160 atoms): 15 s on one H100.", "HISS in our DFT code: both charges' relaxations, the points of both curves, and the searches for lower electronic states (161 atoms): 173 s on one H100.", "HISS relaxation of the perfect supercell, and band edges in the primitive cell, in our DFT code (160 atoms): 33 s on one H200.", "r²SCAN in our DFT code: both charges' relaxations, the points of both curves, and the searches for lower electronic states (161 atoms): 717 s on 32 vCPUs (Intel Xeon 6975P-C).", "r²SCAN relaxation of the perfect supercell, and band edges in the primitive cell, in our DFT code (160 atoms): 17 s on 32 vCPUs (AMD EPYC)."]}